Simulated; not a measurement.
{"title": "A matched pair for the selective deposition of SiGe or Ge: GeCl₄, with no inhibitor, on bare Si and on dried SiO₂", "precursor": "GeCl₄ [germanium tetrachloride]", "series": ["Selective deposition: each precursor, with no inhibitor, on two surfaces. The first is bare Si(100), with buckled dimers (p(2×2)), and the second is dried amorphous SiO₂, with strained, exposed Si and 1.4 free OH per nm²", "Selective deposition: GeCl₄ [germanium tetrachloride], with no inhibitor, on two surfaces. The first is bare Si(100), with buckled dimers (p(2×2)), and the second is each member in turn"], "method": "Plane-wave PAW DFT, on periodic slabs. Learned potentials quenched any glass and proposed the poses and paths, and r²SCAN+rVV10 refined the lowest, so it gives the structures, bond lengths and charges. The other functionals' energies are single points on those structures, with hybrids only where the slab has a gap. A lower pose or path may exist, and only a few sorts of first reaction were searched.", "known_errors": "Such calculations failed our test of whether they predict a measured selectivity. A kinetic rule, which we fixed beforehand, turned their energies into a call of growth on one surface, on the other, or with no selectivity. It was right for 22 of 50 published cases (44%), where always saying “no selectivity” is right for 25. Of the 25 selective cases it got 6 and had 3 backwards, and it called 9 of the other 25 selective. Where all the functionals agreed it was right for 19 of 38. On 24 further cases it got 11, as does that same guess. This tests the slabs, the energies and that rule together, and says nothing of any one energy's accuracy. The simpler comparisons of rates that are given here weren't tested themselves, and neither they nor the methods' agreement should be read as a forecast of whether or where a film grows. Each surface is one small, ideal patch, which is taken to stay as it is. A rate is that of the most reactive site that was found, however scarce, so a face with few such sites can seem as reactive as one with many. Steps, grain boundaries, dirt, later reactions, the precursor's decomposition in the gas and the growth of nuclei are left out, so a ratio of first steps' rates isn't a film's selectivity. This method's transition states missed our check against measurements: r²SCAN+rVV10 put 18 of 19, mostly of small molecules on silicon and metals, lower against the gas than experiments do, and was off by 0.38 eV on average (76% of their mean size, or 3.7 decades in a rate at 250 °C), and rev-vdW-DF2 by 0.30 eV (59%). A second check judged r²SCAN+rVV10's mean errors by pass marks that we fixed beforehand. Its measurements are mostly of small molecules, and its desorptions mostly of weakly bound ones, near 200 K. The 55 free-energy barriers to desorption from metals were 22% off, mostly too high, which passes, but is no better than guessing one value for all (rev-vdW-DF2 was 30% off, mostly too low, and misses). Without Au and Ag r²SCAN+rVV10's error is 32%, which would miss. The 31 on bare oxides and graphite were 18% off, which passes (rev-vdW-DF2 was 29% off, and misses). The 20 prefactors of desorption were 1.5 decades off, mostly too high, which only just passes, but is no better than guessing one value for all. The 16 free-energy barriers to a first reaction on metals were 26% off, mostly too low, which misses (rev-vdW-DF2 was 26% off, mostly too low, and misses). The 14 free-energy barriers to a layer's decomposition on metals were 51% off, mostly too high, which misses, and is no better than guessing one value for all (rev-vdW-DF2 was 50% off, and misses). The worst was four times too high, in a perfect layer that left its fragments no free site, and 3 more layers gave no value. The 10 chances that a precursor reacts at a collision were 4.2 decades off, too high in 8, which misses, and is no better than guessing one value for all (rev-vdW-DF2 was 4.0 decades off, too high in 8, and misses). About half of those references are our estimates from the dose that saturates a face, whereas the calculation is for its best site. The 12 chances that H₂ or CH₄ reacts at a collision with a metal were 1.6 decades off, too high in 12, which passes (rev-vdW-DF2 was 1.0 decades off, too high in 10, and passes). The 43 full layers' densities were 27% off, which misses. On metals the outcome was right for 42 of 43 molecules that react on heating, and 18 of 27 that leave whole, which misses. Another 5 of its slowest cases hadn't ended. No rate was checked for a precursor of Mo, Ru or Hf, on a native oxide, or for any precursor on a layer. The dried SiO₂ slab isn't in its lowest form. The values here count from the slab as it was prepared, unless they say otherwise. ", "definitions": "Energies are electronic ones, in eV, with no zero-point term. A binding energy, a top and a reaction energy count from the surface and the molecule apart, and are negative where they lie lower. A reaction's top is its highest saddle, or what stands in for one, and its products may lie higher still. Its barrier is that top above the whole molecule's bound state, as it's given. No barrier was searched between that state and the gas or a path's start, so the desorption barrier is taken as the binding's size. A reaction's values are those of the site where its path was followed, and its product may lie lower at another. A table of the fastest reaction's rates takes each method's own fastest at each temperature. A star marks what is bound to the surface, and ·H a molecule or ligand that has taken up a hydrogen.", "rates": {"about": "Rates are by transition-state theory, from each named method's energies on r²SCAN+rVV10's structures, with a value for each temperature. The spread is the range of the methods' logarithms. rev-vdW-DF2 and optB88-vdW are close kin, so their agreement shows little. Gases are ideal, with their translation, rigid rotation, symmetry number and spin. Calculated vibrations are r²SCAN+rVV10's harmonic ones, of the whole molecule and of the surface's light atoms that it engages. A small imaginary one counts as real, and any under 50 cm⁻¹ is raised to that. Estimated vibrations come from a rule of ours, which turns a gas's rigid motions into soft vibrations and is fitted to calculated ones, so their prefactors are only typical ones. On 919 calculated states, most of them outside that fit, it misses the free energy's thermal part by 12% on average (about 13-fold in a rate at 280 °C), and by far more with bulky ligands, so it's shifted to match a like calculated state where there is one. Every site is taken to cover 0.2 nm², to match the calculated one, to ignore its neighbours and to trap each molecule that strikes it while it's empty. Desorption follows from that by detailed balance. “At once” marks a constant over kT/h, about 10¹³ s⁻¹, where this theory fails and no spread is given. A reaction's rate is how fast an unreacted site is converted for good, if that were its only reaction. A product can fall back until its by-product leaves, or until a further step uses it up, which is assumed to take a second. Only the time that a site spends unreacted is counted, so a rate can exceed that step's. The rate includes the wait for a molecule, so it can't exceed the collisions, and methods that all reach that limit may still differ on the barrier. Tunnelling, other conformers and a weakly bound molecule's free gliding are left out, so the spread isn't the whole error. These are single steps on an ideal face, and not rates of growth.", "celsius": [400, 500, 600], "pressures_Pa": {"precursor": 10}}, "surfaces": {"bare Si": {"is": "bare Si(100), with buckled dimers (p(2×2))", "note": "The p(2×2) buckling stands in for the real face's closely related c(4×2).", "slab's_band_edges_from_the_vacuum_eV": {"r²SCAN+rVV10": {"highest_filled": -5.35, "lowest_empty": -4.9}, "HSE06-D3(BJ)": {"highest_filled": -5.51, "lowest_empty": -4.7}}}, "dried SiO₂": {"is": "dried amorphous SiO₂, with strained, exposed Si and 1.4 free OH per nm²", "note": "This is one patch of 1.5 nm² of one glass, whose sites differ from each other and from other patches'. It has strained small rings, and hollows about 5 Å deep. Its two silanols are a vicinal pair, with no hydrogen bond. One top Si is strongly flattened, and may be unusually reactive.", "slab's_band_edges_from_the_vacuum_eV": {"r²SCAN+rVV10": {"highest_filled": -8.0, "lowest_empty": -2.2}, "HSE06-D3(BJ)": {"highest_filled": -8.93, "lowest_empty": -2.02}}}}, "precursor_on_the_clean_surfaces": {"bare Si": {"cell": "1.18 nm², 72 atoms before the gas, 2×2 k-points and 510 eV", "doubts": ["Scissions were searched for within a row of dimers. One across the trough between two rows is given only if a pose fell that way, and its top might be lower, as one molecule's was by 0.25 eV.", "Some of these results are doubtful; see the notes after them."], "whole_molecule": {"held_by": "no bond or hydrogen bond, going by distances", "shortest_distances_Å": {"its Cl to the face's Si": 3.1}, "binding_energy_eV": {"r²SCAN+rVV10": -0.45, "rev-vdW-DF2": -0.46, "optB88-vdW": -0.59, "HSE06-D3(BJ)": -0.65, "spread": "0.20 eV (44%)"}, "vibrations": "calculated", "desorption": {"log10_rate_constant_per_second": {"r²SCAN+rVV10": [13.1, "at once", "at once"], "rev-vdW-DF2": [13.0, "at once", "at once"], "optB88-vdW": [12.1, 12.5, 12.8], "HSE06-D3(BJ)": [11.6, 12.1, 12.5], "spread": [1.5, null, null]}}}, "fastest_reaction_by_r²SCAN+rVV10_at_500_C": {"equation": "GeCl₄ → GeCl₃* + Cl*", "doubts": ["Some of these results are doubtful; see the notes after them."], "sort": "scission of its Ge–Cl bond", "lengths_at_its_top_Å": {"Ge–Cl, parting": 2.23, "Ge–Si, forming": 3.54, "Cl–Si, forming": 2.45}, "barrier_eV": {"r²SCAN+rVV10": 0.09, "rev-vdW-DF2": 0.09, "optB88-vdW": 0.11, "HSE06-D3(BJ)": 0.12, "spread": "0.03 eV"}, "top_eV": {"r²SCAN+rVV10": -0.36, "rev-vdW-DF2": -0.38, "optB88-vdW": -0.48, "HSE06-D3(BJ)": -0.53, "spread": "0.17 eV (47%)"}, "vibrations": "calculated", "log10_prefactor_per_second_at_500_C": 12.3, "notes_on_the_results": {"doubts": ["Another proposed path, which might be lower, came to nothing in DFT."]}}, "log10_rate_of_the_fastest_reaction_per_site_per_second": {"r²SCAN+rVV10": [2.7, 2.4, 2.3], "rev-vdW-DF2": [2.7, 2.5, 2.3], "optB88-vdW": [3.5, 3.2, 2.9], "HSE06-D3(BJ)": [3.7, 3.4, 3.2], "spread": [1.0, 1.0, 0.9]}, "notes_on_the_results": {"doubts": ["The search for poses also met a reacted state (GeCl₄ → GeCl₂* + Cl* + Cl*) at about -4.9 eV in r²SCAN+rVV10, below the bound molecule and every product on the surface that is given. No path to it is given, so the molecule may be held more firmly than these values and rates suggest."]}}, "dried SiO₂": {"cell": "1.45 nm², 95 atoms before the gas, 1×1 k-points and 540 eV", "whole_molecule": {"held_by": "no bond or hydrogen bond, going by distances", "shortest_distances_Å": {"its Cl to the face's H": 2.69}, "bader_charge_of_the_bound_molecule_e": 0.03, "binding_energy_eV": {"r²SCAN+rVV10": -0.57, "rev-vdW-DF2": -0.49, "optB88-vdW": -0.74, "HSE06-D3(BJ)": -0.72, "ωB97M-V": -0.63, "spread": "0.25 eV (44%)"}, "vibrations": "calculated", "desorption": {"log10_prefactor_per_second_at_500_C": 15.6, "log10_rate_constant_per_second": {"r²SCAN+rVV10": [12.5, 12.9, 13.2], "rev-vdW-DF2": ["at once", "at once", "at once"], "optB88-vdW": [11.3, 11.8, 12.2], "HSE06-D3(BJ)": [11.4, 12.0, 12.4], "ωB97M-V": [12.1, 12.6, 12.9]}}}, "fastest_reaction_by_r²SCAN+rVV10_at_500_C": {"equation": "O–H* + GeCl₄ → O–GeCl₃* + HCl", "sort": "exchange of its Cl with the face's O–H", "lengths_at_its_top_Å": {"O–H, parting": 1.14, "Ge–Cl, parting": 2.65, "H–Cl, forming": 1.61, "Ge–O, forming": 1.88}, "barrier_eV": {"r²SCAN+rVV10": 1.1, "rev-vdW-DF2": 1.08, "optB88-vdW": 1.16, "HSE06-D3(BJ)": 1.21, "ωB97M-V": 1.27, "spread": "0.19 eV (17%)"}, "top_eV": {"r²SCAN+rVV10": 0.53, "rev-vdW-DF2": 0.6, "optB88-vdW": 0.42, "HSE06-D3(BJ)": 0.5, "ωB97M-V": 0.65, "spread": "0.23 eV (43%)"}, "reaction_energy_with_the_by_product_in_the_gas_eV": {"r²SCAN+rVV10": -0.08, "rev-vdW-DF2": 0.0, "optB88-vdW": -0.17, "HSE06-D3(BJ)": -0.17, "ωB97M-V": -0.14, "spread": "0.17 eV"}, "desorption_barrier_of_the_by_product_eV": {"r²SCAN+rVV10": 0.27, "rev-vdW-DF2": 0.26, "optB88-vdW": 0.33, "HSE06-D3(BJ)": 0.31, "ωB97M-V": 0.26, "spread": "0.07 eV (26%)"}, "vibrations": "calculated", "log10_prefactor_per_second_at_500_C": 11.6}, "log10_rate_of_the_fastest_reaction_per_site_per_second": {"r²SCAN+rVV10": [-3.9, -3.6, -3.2], "rev-vdW-DF2": [-4.7, -4.1, -3.6], "optB88-vdW": [-3.3, -2.9, -2.6], "HSE06-D3(BJ)": [-3.2, -3.4, -3.0], "ωB97M-V": [-3.7, -4.4, -3.9], "spread": [1.5, 1.5, 1.3]}, "other_reactions": [{"equation": "GeCl₄ → GeCl₃* + Cl*, opening one of the face's Si–O bonds (one of its paths)", "r²SCAN+rVV10": {"top_eV": -0.1}, "notes_on_the_results": {"doubts": ["At 500 °C its product mostly falls back."]}}, {"equation": "GeCl₄ → GeCl₃* + Cl*", "r²SCAN+rVV10": {"top_eV": -0.09}, "notes_on_the_results": {"doubts": ["At 500 °C its product mostly falls back."]}}, {"equation": "GeCl₄ → GeCl₃* + Cl*, opening one of the face's Si–O bonds (one of its paths)", "r²SCAN+rVV10": {"top_eV": 0.04}, "notes_on_the_results": {"doubts": ["At 500 °C its product mostly falls back."]}}]}}, "comparison": {"about": "These are calculated steps on ideal slabs, and no forecast of whether or where a film grows, even where the methods agree. A rule that we built on such steps called 22 of 50 published cases of selective deposition rightly (44%), where always saying “no selectivity” gets 25. What follows comes from the same states as the rates above. The precursor's uptake is how often an empty site gains it for at least a second. Where the bound molecule stays that long, every collision is assumed to count, less any that a calculated saddle before that state turns back. Otherwise it's the collisions times the chance of its likeliest reaction that leaves its central atom there. It has a range where a product can fall back or carry that atom off, or where the whole molecule, if it ignored its neighbours, would fill most sites but leaves within a second, as the further step that uses that state up takes a second or no time. Where r²SCAN+rVV10 has a by-product leave within that second, its calculated exit is the further step, and gives no range.", "log10_of_the_precursor's_uptake_on_bare Si_over_that_on_dried SiO₂": {"r²SCAN+rVV10": ["2.8 to 6.6", "2.5 to 6.1", "2.4 to 5.5"], "rev-vdW-DF2": ["3.6 to 7.4", "3.2 to 6.6", "3.0 to 5.9"], "optB88-vdW": ["3.2 to 6.8", "3.0 to 6.1", "2.7 to 5.5"], "HSE06-D3(BJ)": ["3.8 to 6.9", "3.5 to 6.8", "3.2 to 6.2"], "spread": [1.0, 1.0, 0.8]}, "at_500_C": "By r²SCAN+rVV10, on bare Si the precursor is taken up by reacting (GeCl₄ → GeCl₃* + Cl*), at about 10^2 s⁻¹. On bare Si that reaction may have an easier way than the one that is given, so the rate may be too low. On bare Si a reaction whose path wasn't found could be faster. On dried SiO₂ the precursor is taken up by reacting (O–H* + GeCl₄ → O–GeCl₃* + HCl), at about 10^-4 s⁻¹, or at about 10^0 s⁻¹ if the product of another path (GeCl₄ → GeCl₃* + Cl*, opening one of the face's Si–O bonds (one of its paths)), which can fall back, is used up at once. Its calculated uptake is at least tenfold faster on bare Si by all 4 methods."}, "run_times": {"about": "Measured hours of all the calculations that this pair draws on, most of which other records share. A card is a GPU.", "programs": ["dft", "PET-MAD-S 1.6.0", "simple-dftd3 1.7"], "r²SCAN+rVV10": {"core_hours": 131.3}, "rev-vdW-DF2": {"core_hours": 8.05}, "optB88-vdW": {"core_hours": 6.61}, "HSE06-D3(BJ)": {"core_hours": 23.45}, "ωB97M-V": {"core_hours": 54.91}, "searches, and other runs": {"core_hours": 55.07, "card_hours": 0.08}}}